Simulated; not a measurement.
{"formula": "Ta3V2Mo", "space_group": "Cmmm", "property": "Bader charges", "method": {"name": "r²SCAN, with Bader's analysis of the density", "program": "our DFT code", "known_error": "In our tests on over 100 crystals, our DFT code's and VASP's mean charges of an element differed by 0.01 e in the median, and by about 0.3 e at most, in perchlorates, where our DFT code's match a calculation with all the electrons."}, "notes": ["Sites are numbered by element in the order of the structure's list, and are given only where an element's atoms differ by 0.05 e or more.", "A Bader charge is not an oxidation state: in a salt it's usually smaller, and in an alloy it also counts how the atoms share the space.", "Our own script averages the atoms' charges, and gives any maximum of the density on a bond between two like atoms of a non-metal or metalloid to those atoms.", "Electrons between the atoms, as in an electride, count as an atom's unless the density has a maximum there.", "The values leave out spin–orbit coupling.", "The remaining notes are on the crystal's structure and ground state.", "r²SCAN can give a metal moments that are too large, or that the real one lacks, and can choose the wrong order.", "r²SCAN's large moments on V made several metals' volumes over 5% too large in our tests."], "structure": {"cell": {"a": 4.508, "b": 13.574, "c": 6.387}, "sites": [["Ta", "4k", 0, 0, 0.2508], ["Ta", "8n", 0, 0.332, 0.2507], ["V", "2b", 0.5, 0, 0], ["V", "2c", 0.5, 0, 0.5], ["V", "4i", 0, 0.1674, 0], ["Mo", "4j", 0, 0.164, 0.5]], "relaxed_in": "r²SCAN", "starting_structure": "a calculated one from the Alexandria database"}, "values": {"mean_charges_e": {"Ta": 0.06, "V": 0.3, "Mo": -0.79}, "charges_of_unlike_sites_e": {"Ta1": -0.02, "Ta2": 0.1, "V1": 0.19, "V2": 0.4, "V3": 0.31}, "mean_basin_volumes_Å3": {"Ta": 17.9, "V": 12.8, "Mo": 18.3}}, "ground_state": {"method": "r²SCAN", "program": "our DFT code", "energy_above_hull_meV_per_atom": 72, "magnetic_order": "antiferromagnetic"}, "run_times": {"this_property": ["Our DFT code, r²SCAN single point with Bader charges (24 atoms, 288 k-points, spin-polarised): 1.8 min on 16 vCPUs (AMD EPYC)."]}}